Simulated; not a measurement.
{"molecule": "ReH3", "what": "How rhenium trihydride ionises, takes up an electron and breaks into ions, in the gas", "formula": "H3Re", "about": "Each species is calculated as one molecule in vacuum, in its lowest form found. Molecules are chosen to fill series, and some have never been made.", "series": ["The ions of MH3, in the gas", "The ions of ReX3, in the gas", "The ions of ReHₙ, in the gas", "Ions by the loss of H from MH3, in the gas", "Ions by the loss of X from ReX3, in the gas", "Ions by the loss of H from ReHₙ, in the gas"], "method": {"program": "PySCF 2.15.1, with density fitting. Our own code converges most of its orbitals, by direct minimisation, moves the atoms, and does some of its sums in a faster order.", "structures": "Relaxed in ωB97X-D3(BJ) and def2-TZVP (def2-SVP on C and H past 12 atoms), with core potentials beyond Kr, and with diffuse s and p functions for an anion. Differences of its forces gave the harmonic vibrations. Hirshfeld's charges and spins rest on spherical, spin-restricted Hartree–Fock atoms in their ground configurations, with fractional fillings.", "search": "A neutral's shapes, conformers and spins were searched with the learned potential OrbMol-v2, and then with DFT. Each ion was relaxed in its likely spins, first in def2-SVP, from the neutral's structure, from forms that the potential proposed and, with up to 8 atoms, from stretched and bent ones. It's the lowest form that any start reached, even if its bonds changed. Other isomers weren't searched for, and may lie lower.", "energies": "Differences of single points on those structures, with all electrons and scalar relativity (X2C), in x2c-TZVPPall with diffuse s, p and d functions (on H, x2c-TZVPall with a diffuse s). Each electronic state is the lowest found in ωB97X-D3(BJ), and the other methods start from it. Open shells are unrestricted, and so is a singlet where that was found to lower it. The main method is ωB97M-V, whose VV10 term is added after convergence, and B2GP-PLYP is a double hybrid. Each species has the spin that is lowest in ωB97M-V, unless all three other functionals put another lower. PBE0, and r²SCAN more so, tend to spread a hole or an extra electron too widely, which makes such ions too stable. An anion counts only if it holds its electron, in ωB97M-V and at its own structure, since the energy of one that doesn't depends on the basis.", "CCSD(T)": "On BHandHLYP's determinant of the same state, in x2c-QZVPPall with diffuse s to f functions (on H, x2c-TZVPPall with diffuse s and p). The empty orbitals are cut to the natural ones with fillings over about 10⁻⁴, and MP2 adds the rest. The valence is correlated, with the outer core of groups 1 to 12 and the filled d shell of groups 13 and 14. It isn't extrapolated to a complete basis.", "shared_terms": "Every method's value includes the same spin–orbit shift, from two-component X2C with Boettger's screening, in a split-valence basis, with 30% exact and 70% non-collinear Slater exchange, whose spin part is scaled where a transition metal's spin would otherwise change. In tests that scaling itself lowered a state by up to 0.14 eV (2% of an ionisation energy), and which states had it isn't recorded. The shift can also miss much of a degenerate level's lowering, which matters most in small radicals of heavy metals. Adiabatic values and thresholds are for 0 K, with the same unscaled zero-point energies. Vertical ones have none. An affinity is positive where the anion lies below the neutral."}, "checks_against_measurements": ["On 24 measured vertical ionisation energies of transition metals' compounds (d⁰ and d¹⁰ halides and oxides, metallocenes and two carbonyls), ωB97M-V is off by a mean of 0.22 eV (2.3%), which passes the limit of 5% that was set beforehand, as do its trends. It had no case like this one, so this counts as unchecked.", "On 23 measured adiabatic ionisation energies of transition metals' compounds (small oxides, carbonyls, Cp compounds and three monofluorides), ωB97M-V is off by a mean of 0.22 eV (2.9%), which passes the limit of 5% that was set beforehand, as do its trends. It had no case like this one, so this counts as unchecked.", "On 36 measured adiabatic electron affinities of transition metals' compounds (mostly oxides and carbonyls, with only two halides), ωB97M-V is off by a mean of 0.20 eV (9.8%), which passes the limit of 12% that was set beforehand, as do its trends. It had no case like this one, so this counts as unchecked.", "On 14 measured vertical detachment energies (two thirds of them of metal halides' closed-shell anions), ωB97M-V is off by a mean of 0.13 eV (2.7%), but that is too few to judge. It gave no value for 1 more. Its mean signed error is -2.0%, and its largest is 0.22 eV. Its differences between related molecules are 17% off, and 5 of the 5 that are clearly not zero have the right sign. The other methods' mean errors are PBE0-D3(BJ) 11.1% on 14, r²SCAN-D4 15.0% on 14, B2GP-PLYP-D3(BJ) 5.4% on 14, CCSD(T) 1.2% on 14.", "On 16 measured thresholds of dissociative ionisation (of halomethanes, three hydrides and three carbonyls), ωB97M-V is off by a mean of 0.25 eV (2.1%), which passes the limit of 3% that was set beforehand, as do its trends. It had no case like this one, so this counts as unchecked.", "Vertical affinities and the other thresholds have no check of their own."], "check_of_the_search": "120 of these molecules, of up to 25 atoms, were drawn at random and calculated again from other starts, with twice the search. Of 63 main-group ones, 59 kept their ionisation energies and adiabatic affinity within 0.05 eV (about 0.5% of an ionisation energy), and in 1 a value changed by over 0.2 eV or only one search found the ion. Of 57 with a transition metal, 54 kept their ionisation energies and adiabatic affinity within 0.05 eV (about 0.5% of an ionisation energy), and in none a value changed by over 0.2 eV or only one search found the ion.", "check_in_a_second_code": "Psi4 1.11 repeated ωB97M-V's single points for 56 small molecules drawn at random, from its own first guess and with no search for the electronic state. Of 99 adiabatic ionisation energies and affinities, 88 agree within 0.02 eV (about 0.2% of an ionisation energy, or 1% of an affinity), and 9 differ by over 0.1 eV. In 8 of those Psi4's total energies are the higher, as they would be if it stopped in a higher state. The median difference is 0.3 meV. ", "doubts": ["Some of these results are doubtful; see the notes after them."], "ionisation": {"vertical_ionisation_energy": {"eV": {"ωB97M-V": 9.0, "PBE0-D3(BJ)": 8.93, "r²SCAN-D4": 8.87, "B2GP-PLYP-D3(BJ)": 8.98, "CCSD(T)": 8.96}, "agreement": "They agree on its sign, and span 0.13 eV (1% of ωB97M-V's).", "of_which_eV": {"spin–orbit": 0.0}}, "adiabatic_ionisation_energy": {"eV": {"ωB97M-V": 7.71, "PBE0-D3(BJ)": 7.72, "r²SCAN-D4": 7.67, "B2GP-PLYP-D3(BJ)": 7.64, "CCSD(T)": 7.72}, "agreement": "They agree on its sign, and span 0.08 eV (1% of ωB97M-V's).", "of_which_eV": {"zero-point": 0.05, "spin–orbit": 0.02}}, "the_ion's_relaxation_from_the_neutral's_structure_in_ωB97M-V_eV": -1.36, "the_orbital_that_is_emptied_in_ωB97M-V": {"percent_on": {"H 1s": 48, "Re 5d": 38, "Re 6s": 10}, "rms_radius_Å": 1.7, "without_that_electron_it_is_a": "quartet"}}, "attachment": {"vertical_electron_affinity": {"eV": {"ωB97M-V": 1.49, "PBE0-D3(BJ)": 1.27, "r²SCAN-D4": 1.27, "B2GP-PLYP-D3(BJ)": 1.43, "CCSD(T)": 1.42}, "agreement": "They agree on its sign, and span 0.22 eV (15% of ωB97M-V's).", "of_which_eV": {"spin–orbit": 0.23}}, "adiabatic_electron_affinity": {"eV": {"ωB97M-V": 1.43, "PBE0-D3(BJ)": 1.19, "r²SCAN-D4": 1.13, "B2GP-PLYP-D3(BJ)": 1.35, "CCSD(T)": 1.36}, "agreement": "They agree on its sign, and span 0.30 eV (21% of ωB97M-V's).", "of_which_eV": {"zero-point": 0.0, "spin–orbit": 0.07}}, "anion's_vertical_detachment_energy": {"eV": {"ωB97M-V": 1.5, "PBE0-D3(BJ)": 1.23, "r²SCAN-D4": 1.18, "B2GP-PLYP-D3(BJ)": 1.41, "CCSD(T)": 1.4}, "agreement": "They agree on its sign, and span 0.32 eV (21% of ωB97M-V's).", "of_which_eV": {"spin–orbit": 0.07}}, "the_ion's_relaxation_from_the_neutral's_structure_in_ωB97M-V_eV": -0.1, "the_extra_electron's_orbital_in_the_relaxed_anion_in_ωB97M-V": {"percent_on": {"Re 5d": 58, "Re 6s": 36}, "rms_radius_Å": 1.8, "without_that_electron_it_is_a": "quintet"}}, "breaking": {"a_threshold_is": "The least energy that an electron has to bring, for two parts at rest in their lowest forms. An ion can appear later than that, since no barrier or rate of breaking is calculated, and attachment happens only at the molecule's resonances, which aren't calculated either. A negative threshold means that the step gives out energy. To break a bond into neutrals or an ion pair, an electron usually has to excite the molecule first, which can take several eV more than the energy given. Only the breaks that are listed were calculated, and another, such as one within a ligand or the loss of H2 or HX, may need less.", "breaks": [{"parts": [{"species": "ReH2", "name": "rhenium dihydride", "spins": {"ReH2": "sextet", "ReH2⁺": "quintet", "ReH2⁻": "quintet"}, "in_ωB97M-V_eV": {"adiabatic ionisation energy": 7.57, "adiabatic electron affinity": 1.55}}, {"species": "H", "name": "hydrogen atom", "spins": {"H": "doublet", "H⁺": "singlet", "H⁻": "singlet"}, "in_ωB97M-V_eV": {"adiabatic ionisation energy": 13.45, "adiabatic electron affinity": 0.76}}], "thresholds": [{"bond dissociation energy at 0 K": "ReH3 → ReH2 + H", "eV": {"ωB97M-V": 2.66, "PBE0-D3(BJ)": 2.6, "r²SCAN-D4": 2.72, "B2GP-PLYP-D3(BJ)": 2.6, "CCSD(T)": 2.56}, "agreement": "They agree on its sign, and span 0.16 eV (6% of ωB97M-V's).", "of_which_eV": {"zero-point": -0.18, "spin–orbit": 0.03}}, {"dissociative ionisation": "e⁻ + ReH3 → ReH2⁺ + H + 2 e⁻", "eV": {"ωB97M-V": 10.23, "PBE0-D3(BJ)": 10.14, "r²SCAN-D4": 10.23, "B2GP-PLYP-D3(BJ)": 10.08, "CCSD(T)": 10.15}, "agreement": "They agree on its sign, and span 0.15 eV (1% of ωB97M-V's).", "of_which_eV": {"zero-point": -0.14, "spin–orbit": 0.01}, "dissociation_energy_of_ReH3⁺_into_these_in_ωB97M-V_eV": 2.52}, {"dissociative ionisation": "e⁻ + ReH3 → ReH2 + H⁺ + 2 e⁻", "eV": {"ωB97M-V": 16.11, "PBE0-D3(BJ)": 16.24, "r²SCAN-D4": 16.32, "B2GP-PLYP-D3(BJ)": 16.18, "CCSD(T)": 16.17}, "agreement": "They agree on its sign, and span 0.21 eV (1% of ωB97M-V's).", "of_which_eV": {"zero-point": -0.18, "spin–orbit": 0.03}, "dissociation_energy_of_ReH3⁺_into_these_in_ωB97M-V_eV": 8.41}, {"dissociative attachment": "e⁻ + ReH3 → ReH2⁻ + H", "eV": {"ωB97M-V": 1.11, "PBE0-D3(BJ)": 1.36, "r²SCAN-D4": 1.55, "B2GP-PLYP-D3(BJ)": 1.18, "CCSD(T)": 1.17}, "agreement": "They agree on its sign, and span 0.44 eV (40% of ωB97M-V's).", "of_which_eV": {"zero-point": -0.19, "spin–orbit": 0.0}, "dissociation_energy_of_ReH3⁻_into_these_in_ωB97M-V_eV": 2.54}, {"dissociative attachment": "e⁻ + ReH3 → ReH2 + H⁻", "eV": {"ωB97M-V": 1.9, "PBE0-D3(BJ)": 2.01, "r²SCAN-D4": 2.04, "B2GP-PLYP-D3(BJ)": 2.09, "CCSD(T)": 1.84}, "agreement": "They agree on its sign, and span 0.25 eV (13% of ωB97M-V's).", "of_which_eV": {"zero-point": -0.18, "spin–orbit": 0.03}, "dissociation_energy_of_ReH3⁻_into_these_in_ωB97M-V_eV": 3.32}, {"ion pair": "e⁻ + ReH3 → ReH2⁺ + H⁻ + e⁻", "eV": {"ωB97M-V": 9.46, "PBE0-D3(BJ)": 9.56, "r²SCAN-D4": 9.55, "B2GP-PLYP-D3(BJ)": 9.57, "CCSD(T)": 9.42}, "agreement": "They agree on its sign, and span 0.15 eV (2% of ωB97M-V's).", "of_which_eV": {"zero-point": -0.14, "spin–orbit": 0.01}}]}], "notes": ["In ωB97M-V the lowest dissociative ionisation here is e⁻ + ReH3 → ReH2⁺ + H + 2 e⁻, at 10.23 eV. It's the lowest in the other methods too.", "In ωB97M-V the lowest dissociative attachment here is e⁻ + ReH3 → ReH2⁻ + H, at 1.11 eV. It's the lowest in the other methods too."]}, "structures": [{"species": "ReH3", "spin": "quintet", "⟨S²⟩_in_ωB97M-V": 6.02, "spins_relaxed": ["singlet", "triplet", "quintet"], "electronic_energies_of_other_low_spins_over_this_one_eV": {"triplet": {"ωB97M-V": 0.09, "PBE0-D3(BJ)": 0.22, "r²SCAN-D4": 0.21, "B2GP-PLYP-D3(BJ)": 0.1}, "singlet": {"ωB97M-V": 0.46, "PBE0-D3(BJ)": 0.56, "r²SCAN-D4": 0.42, "B2GP-PLYP-D3(BJ)": 0.45, "note": "This is a mixture of spins (⟨S²⟩ is 1.00 in ωB97M-V), so the pure singlet's gap may differ much."}}, "starts_relaxed": {"by the learned potential": 42, "by DFT": 15}, "in_ωB97X-D3(BJ)": {"parts": [{"part": "Re", "count": 1, "Hirshfeld_charge_e": 0.36, "Hirshfeld_spin": 3.85}, {"part": "H", "count": 2, "distances_Å": {"Re–H": 1.68}, "Hirshfeld_charge_e": -0.09, "Hirshfeld_spin": 0.04}, {"part": "H", "count": 1, "distances_Å": {"Re–H": 1.77}, "Hirshfeld_charge_e": -0.17, "Hirshfeld_spin": 0.07}], "angles_degrees": {"H–Re–H": [83, 138, 139]}, "zero_point_energy_eV": 0.435, "harmonic_wavenumbers_cm⁻¹": "183 409 590 1773 1992 2066", "atoms_Å": "Re 0.000 0.000 0.000; H 0.853 1.024 -1.023; H 1.440 0.001 0.864; H -1.614 -0.719 0.110"}}, {"species": "ReH3⁺", "spin": "quartet", "⟨S²⟩_in_ωB97M-V": 3.78, "spins_relaxed": ["doublet", "quartet", "sextet"], "electronic_energies_of_other_low_spins_over_this_one_eV": {"sextet": {"ωB97M-V": 0.24, "PBE0-D3(BJ)": 0.18, "r²SCAN-D4": 0.3, "B2GP-PLYP-D3(BJ)": 0.15}}, "starts_relaxed": {"by the learned potential": 26, "by DFT": 19}, "in_ωB97X-D3(BJ)": {"parts": [{"part": "Re", "count": 1, "Hirshfeld_charge_e": 0.91, "Hirshfeld_spin": 2.96}, {"part": "H", "count": 3, "distances_Å": {"Re–H": 1.625}, "Hirshfeld_charge_e": 0.03, "Hirshfeld_spin": 0.01}], "angles_degrees": {"H–Re–H": [94, 95]}, "zero_point_energy_eV": 0.483, "harmonic_wavenumbers_cm⁻¹": "329 376 378 2226 2226 2252", "atoms_Å": "Re 0.000 0.000 0.000; H 0.026 1.228 -1.064; H 0.220 0.950 1.300; H -1.620 -0.023 0.128"}}, {"species": "ReH3⁻", "spin": "quartet", "⟨S²⟩_in_ωB97M-V": 3.79, "spins_relaxed": ["doublet", "quartet", "sextet"], "electronic_energies_of_other_low_spins_over_this_one_eV": {"sextet": {"ωB97M-V": 0.26, "PBE0-D3(BJ)": 0.08, "r²SCAN-D4": 0.01, "B2GP-PLYP-D3(BJ)": 0.32}}, "starts_relaxed": {"by the learned potential": 54, "by DFT": 22}, "in_ωB97X-D3(BJ)": {"parts": [{"part": "Re", "count": 1, "Hirshfeld_charge_e": -0.39, "Hirshfeld_spin": 2.95}, {"part": "H", "count": 2, "distances_Å": {"Re–H": 1.693}, "Hirshfeld_charge_e": -0.18, "Hirshfeld_spin": 0.01}, {"part": "H", "count": 1, "distances_Å": {"Re–H": 1.808}, "Hirshfeld_charge_e": -0.25, "Hirshfeld_spin": 0.03}], "angles_degrees": {"H–Re–H": [69, 145]}, "zero_point_energy_eV": 0.435, "harmonic_wavenumbers_cm⁻¹": "368 468 791 1561 1879 1943", "atoms_Å": "Re 0.000 0.000 0.000; H 1.087 0.912 -0.925; H 1.487 0.142 0.797; H -1.671 -0.684 0.083"}}], "notes_on_the_results": {"doubts": ["The triplet of ReH3 lies too close to its quintet to be sure of its spin.", "The quartet of ReH2 lies too close to its sextet to be sure of its spin.", "In the reference determinant of CCSD(T), ReH3⁺ at the neutral's structure is a mixture of spins (⟨S²⟩ is 4.06, against 3.75 for a pure quartet), which makes CCSD(T) and B2GP-PLYP-D3(BJ) less sure.", "With the spin–orbit shift, which the relaxation lacks, the relaxed ReH3⁻ is 0.07 eV higher than at the neutral's structure, so it may not be the lowest form."]}, "run_times": ["search over shapes, conformers and spins, with the learned potential OrbMol-v2, 2 runs (3 to 4 atoms): 14 to 25 s each on 4 vCPUs (AMD EPYC).", "ωB97X-D3(BJ) relaxations of a neutral species, with its vibrations, and its single points in four functionals and with spin–orbit coupling, and its ions at that structure, its Hartree–Fock orbitals and its dipole in small fields, in PySCF, 3 runs (1 to 4 atoms): 6 to 439 s each on 4 vCPUs (AMD EPYC).", "CCSD(T) in a quadruple-zeta basis, in PySCF, 9 runs (1 to 4 atoms): 4 to 164 s each on 4 vCPUs (AMD EPYC).", "search over the ions' shapes, conformers and spins, with the learned potential OrbMol-v2, 2 runs (3 to 4 atoms): 24 to 33 s each on 4 vCPUs (AMD EPYC).", "ωB97X-D3(BJ) relaxations of a cation, with its vibrations, and its single points in four functionals and with spin–orbit coupling, in PySCF, 3 runs (1 to 4 atoms): 4 to 313 s each on 4 vCPUs (AMD EPYC).", "ωB97X-D3(BJ) relaxations of an anion, with its vibrations, and its single points in four functionals and with spin–orbit coupling, in PySCF, 3 runs (1 to 4 atoms): 4 to 279 s each on 4 vCPUs (AMD EPYC)."]}